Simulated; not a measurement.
{"formula": "Sc8OsAg2", "space_group": "C2/m", "property": "Bader charges", "method": {"name": "r²SCAN, with Bader's analysis of the density", "program": "our DFT code", "known_error": "In our tests on over 100 crystals, our DFT code's and VASP's mean charges of an element differed by 0.01 e in the median, and by about 0.3 e at most, in perchlorates, where our DFT code's match a calculation with all the electrons."}, "notes": ["Sites are numbered by element in the order of the structure's list, and are given only where an element's atoms differ by 0.05 e or more.", "A Bader charge is not an oxidation state: in a salt it's usually smaller, and in an alloy it also counts how the atoms share the space.", "Our own script averages the atoms' charges, and gives any maximum of the density on a bond between two like atoms of a non-metal or metalloid to those atoms.", "Electrons between the atoms, as in an electride, count as an atom's unless the density has a maximum there.", "The values leave out spin–orbit coupling."], "structure": {"cell": {"a": 15.981, "b": 4.872, "c": 6.458, "beta": 109.84}, "sites": [["Sc", "4i", 0.0955, 0, 0.4313], ["Sc", "4i", 0.1617, 0, 0.9602], ["Sc", "4i", 0.3073, 0, 0.7131], ["Sc", "4i", 0.4739, 0, 0.2036], ["Os", "2a", 0, 0, 0], ["Ag", "4i", 0.3184, 0, 0.3034]], "relaxed_in": "r²SCAN", "starting_structure": "a calculated one from the Open Quantum Materials Database"}, "values": {"mean_charges_e": {"Sc": 1.29, "Os": -4.27, "Ag": -3.01}, "charges_of_unlike_sites_e": {"Sc1": 1.22, "Sc2": 1.35, "Sc3": 1.26, "Sc4": 1.32}, "mean_basin_volumes_Å3": {"Sc": 14.1, "Os": 45.5, "Ag": 39.2}}, "ground_state": {"method": "r²SCAN", "program": "our DFT code", "energy_above_hull_meV_per_atom": 0, "magnetic_order": "none"}, "run_times": {"this_property": ["Our DFT code, r²SCAN single point with Bader charges (11 atoms, 384 k-points): 10 s on 16 vCPUs (AMD EPYC)."]}}